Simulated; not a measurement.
{"formula": "MgCuSb", "space_group": "P6_3/mmc", "property": "band gap", "method": {"name": "HSE06, without phonons or spin–orbit coupling, but for the values that name the coupling", "program": "dft", "known_error": "In our tests HSE06 closed several narrow gaps, of up to 0.3 eV, and an optical one of 0.75 eV. A zero can also be false where the real crystal has a lower symmetry."}, "values": {"band_gap_eV": 0.0, "band_gap_with_spin_orbit_eV": 0.0}, "structure": {"cell": {"a": 4.338, "c": 7.513}, "sites": [["Mg", "2a", 0, 0, 0], ["Cu", "2c", "1/3", "2/3", 0.25], ["Sb", "2d", "1/3", "2/3", 0.75]], "relaxed_in": "r²SCAN", "starting_structure": "a guess, made by putting other elements into another crystal's structure, and relaxing or resizing it with learned potentials"}, "ground_state": {"method": "r²SCAN", "program": "dft", "energy_above_hull_meV_per_atom": 186, "band_gap_eV": 0.0, "band_gap_with_spin_orbit_eV": 0.0, "magnetic_order": "none"}, "notes_on_the_results": {"notes": ["The valence and conduction bands overlap, by at least 0.44 eV.", "When HSE06 is made self-consistent with spin–orbit coupling, any gap is still under 0.05 eV.", "The remaining notes are on the crystal's structure and ground state.", "The crystal lies 186 meV per atom above another structure of this formula, a measured one (COD 1536177) in space group F-43m."]}, "run_times": {"this_property": ["HSE06 single point with band energies (6 atoms, 144 k-points, bands at 1 k-point): 15 s on 16 vCPUs (Intel Xeon).", "HSE06+SOC single point with band energies (6 atoms, 144 k-points, bands at 1 k-point): 2.1 min on 16 vCPUs (Intel Xeon).", "Together these used 38 vCPU-minutes."]}}